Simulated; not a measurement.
{"formula": "Ba4Ga4SnSe12", "space_group": "P-42_1c", "property": "the band gap in LAK, TASK, mTASK or HLE17, semilocal stand-ins for a hybrid", "method": {"name": "a meta-GGA made for gaps, starting from the crystal as relaxed in r²SCAN+rVV10", "program": "VASP 6.6.1", "settings": {"functional": "TASK"}, "run_in": "TASK", "in_general": "Each meta-GGA is self-consistent on the ground state's structure and magnetic order, without spin–orbit coupling. Against measured gaps, our mean signed errors for s–p semiconductors and for insulators over 4.5 eV were: TASK +0.1 and −0.5 eV, mTASK +0.4 and +0.5, LAK −0.2 and −2.4, HLE17 −0.3 and −1.7, and r²SCAN −0.6 and −2.5. All were low for oxides with empty d shells, and TASK averaged −0.7 in oxides and fluorides. VASP gives the levels, and our own scripts find the band edges. Any check in GPAW calls Libxc through a wrapper of our own for LAK and HLE17, and makes some of its PAW files afresh."}, "values": {"band_gap_in_TASK_in_eV": 2.39, "excess_of_the_least_direct_gap_over_the_band_gap_in_TASK_in_eV": 0.04}, "structure": {"cell": {"a": 13.663, "c": 6.487}, "sites": [["Ba", "8e", 0.0207, 0.3062, 0.4534], ["Ga", "8e", 0.1431, 0.7556, 0.9477], ["Sn", "2a", 0, 0, 0], ["Se", "8e", 0.0138, 0.6417, 0.9559], ["Se", "8e", 0.0919, 0.8947, 0.7422], ["Se", "8e", 0.1961, 0.794, 0.2924]], "relaxed_in": "r²SCAN+rVV10", "starting_structure": "a measured one from the Crystallography Open Database"}, "notes_on_the_results": {"notes": ["Band gap in TASK, by VASP, on the structure that r²SCAN+rVV10 gave: 2.39 eV, indirect, from a point near k = (0.17, 0.17, 0.14) to a point near k = (0, 0, 0.33). At their nearest, the two edges' k-points lie 0.21 Å⁻¹ apart. The least direct gap is 2.43 eV, at a point near k = (0, 0, 0.28). Here k is in the reciprocal axes of the conventional cell.", "Band gap in r²SCAN+rVV10 itself, by our DFT code in the ground state: 1.93 eV, direct, at Γ."]}, "run_times": {"this_calculation": ["VASP, TASK ground state and band-edge search (42 atoms, 8 k-points): 91 min on 16 vCPUs (AMD EPYC)."]}}